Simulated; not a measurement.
{"formula": "TeO2", "space_group": "P4_12_12", "property": "a U for most anions' p and metals' d shells, and the gap", "method": {"name": "ACBN0, starting from the crystal as relaxed in r²SCAN", "program": "Octopus 16.4; Quantum ESPRESSO 7.5", "run_in": "PBEsol+U by ACBN0", "as_run": ["Octopus calculated a U, less its J, for each shell below, from its own orbitals and occupations by ACBN0, self-consistently in PBEsol, without spin or spin–orbit coupling and with no atom moved."], "by_quantity": ["band gap: PBEsol with ACBN0's U's"], "in_general": "ACBN0 gives most anions' p shells and most metals' filled or filling d shells a U, from their Hartree–Fock energy, self-consistently in PBEsol without spin–orbit coupling. Its orbitals aren't orthogonalised, which can change gaps by 1 eV. A magnet starts from its ground state's order, and its orbitals' states aren't searched. On 67 crystals, four magnetic, our tests missed measured gaps by 0.5 eV on average, and by up to 2.4. Octopus calculates the U's and the bands, and Quantum ESPRESSO checks the gap with the same U's. Our own scripts read the gaps from them."}, "notes": ["Octopus calculated a U, less its J, for each shell below, from its own orbitals and occupations by ACBN0, self-consistently in PBEsol, without spin or spin–orbit coupling and with no atom moved.", "The band edges were sought on the k-mesh, and at the ground state's own edges and nearest valleys."], "structure": {"cell": {"a": 4.845, "c": 7.7}, "sites": [["Te", "4a", 0.0299, 0.0299, 0], ["O", "8b", 0.1392, 0.2618, 0.1841]], "relaxed_in": "r²SCAN", "starting_structure": "a measured one from the Crystallography Open Database"}, "values": {"band_gap_by_ACBN0_in_eV": 3.84, "mean_U_of_the_most_electronegative_anion's_p_shell_by_ACBN0_in_eV": 7.2}, "notes_on_the_results": {"notes": ["Hubbard U: O 2p 7.19 and Te 5p 0.58 eV. No other shell gets one. A state counts towards a U by its share on that shell, so the U is smaller, often by half, where the shell's band mixes with another.", "Band gap: those U's give 3.84 eV (Quantum ESPRESSO, which checks it, gives 3.83 eV). It is indirect, and the least direct one is 3.90 eV. In plain PBEsol, on the same structure, the gap is 2.95 eV."]}, "run_times": {"this_calculation": ["Octopus, PBEsol ACBN0 self-consistent DFT+U ground state with a second run without U (12 atoms, 32 k-points, 30×30×46 real-space grid): 11 min on 16 vCPUs (AMD EPYC)."]}}